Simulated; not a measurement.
{"formula": "Ba2ZnWO6", "space_group": "Fm-3m", "property": "relaxed structure and ground state", "method": {"name": "revPBE", "program": "dft", "in_general": "The crystal is relaxed with density functional theory in a plane-wave PAW code, using revPBE, a GGA functional, with spin. DFT starts from a learned potential's guess (PET-MAD or PET-OMat) where that lies near the starting structure, and from the starting structure too where the guess goes far. A few collinear magnetic orders are tried wherever a moment survives, and the relaxation keeps the starting symmetry unless such an order lowers it. All this is at 0 K, for perfectly ordered crystals, without zero-point energy, spin–orbit coupling, a Hubbard U or long-range dispersion forces."}, "structure": {"cell": {"a": 8.262}, "sites": [["Ba", "8c", 0.25, 0.25, 0.25], ["Zn", "4a", 0, 0, 0], ["W", "4b", 0.5, 0.5, 0.5], ["O", "24e", 0.2641, 0, 0]], "relaxed_in": "revPBE", "starting_structure": "a calculated one from the Materials Project", "before_relaxation": {"space_group": "Fm-3m", "cell": {"a": 8.261}, "sites": [["Ba", "8c", 0.25, 0.25, 0.25], ["Zn", "4a", 0, 0, 0], ["W", "4b", 0.5, 0.5, 0.5], ["O", "24e", 0.2623, 0, 0]]}}, "values": {"volume_Å3_per_atom": 14.1, "density_g_per_cm3": 7.3, "formation_energy_eV_per_atom": -2.278, "band_gap_eV": 3.06, "least_direct_gap_eV": 3.1, "magnetic_order": "none"}, "notes_on_the_results": {"notes": ["Relaxed Ba₂ZnWO₆: space group Fm-3m, 10 atoms in the primitive cell, 14.10 Å³ per atom, 7.30 g/cm³", "Neighbours: Ba has 12 O at 2.92 Å [BaO₁₂ cuboctahedron]. Zn has 6 O at 2.18 Å [ZnO₆ octahedron]. W has 6 O at 1.95 Å [WO₆ octahedron]. O has 1 W at 1.95 Å, 1 Zn at 2.18 Å (W–O–Zn 180°) and 4 Ba at 2.92 Å. The shortest Ba–Zn distance is 3.58 Å and Ba–W 3.58 Å.", "Formation energy: −2.278 eV per atom, from bcc Ba (space group Im-3m), hcp Zn (space group P6_3/mmc), bcc W (space group Im-3m) and O₂ molecules.", "Magnetism: no moments survive from a start with parallel spins.", "Band gap (revPBE): 3.06 eV, indirect, from Γ to X. The least direct gap is 3.10 eV, at X."]}, "run_times": {"this_calculation": ["revPBE single point, 2 runs (10 atoms): 3 s (7×7×7 k-mesh) and 10 s (4×4×4 k-mesh, spin-polarised) on 4 vCPUs (Intel Xeon).", "revPBE relaxation (10 atoms, 4×4×4 k-mesh, 5 steps): 9 s on 4 vCPUs (Intel Xeon).", "revPBE single point with band energies, 3 runs (10 atoms, 4×4×4 k-mesh): from 3 s (bands at 23 k-points) to 5 s (bands at 6 k-points) on 4 vCPUs, summing to 13 s.", "Together these used 2.3 vCPU-minutes."]}}